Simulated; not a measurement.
{"formula": "Tm3B5O12", "space_group": "Pmna", "property": "Bader charges", "method": {"name": "r²SCAN, with Bader's analysis of the density", "program": "our DFT code", "known_error": "In our tests on ten compounds of lanthanides with 4f in the core, our DFT code's charge on the lanthanide was 0.03 to 0.08 e higher than VASP's, and no other element's differed by more."}, "notes": ["Sites are numbered by element in the order of the structure's list, and are given only where an element's atoms differ by 0.05 e or more.", "A Bader charge is not an oxidation state: in a salt it's usually smaller, and in an alloy it also counts how the atoms share the space.", "Our own script averages the atoms' charges, and gives any maximum of the density on a bond between two like atoms of a non-metal or metalloid to those atoms.", "The remaining notes are on the crystal's structure and ground state.", "The measured crystal that matches it was made under high pressure, and may be only metastable at normal pressure.", "Tm is calculated as trivalent, with its 4f electrons held in the core, so their moment and levels are left out. Its PAW file is pslibrary's, regenerated with an added f projector that was set by agreement with VASP.", "Tm's empty 4f level may really lie below the conduction band, and narrow the gap.", "The gap in r²SCAN is usually too narrow, unless a real 4f level lies inside it."], "structure": {"cell": {"a": 12.742, "b": 4.57, "c": 12.422}, "sites": [["Tm", "4e", 0.1323, 0, 0], ["Tm", "8i", 0.1354, -0.0019, 0.3065], ["B", "4f", 0.3384, 0.5, 0], ["B", "4h", 0, 0.4568, 0.6263], ["B", "4h", 0, 0.4625, 0.8505], ["B", "8i", 0.2019, 0.4678, 0.1509], ["O", "4g", 0.25, 0.3403, 0.25], ["O", "4h", 0, 0.2417, 0.93], ["O", "4h", 0, 0.2401, 0.3602], ["O", "4h", 0, 0.3035, 0.7385], ["O", "8i", 0.095, 0.3394, 0.1452], ["O", "8i", 0.0959, 0.3347, 0.5742], ["O", "8i", 0.2042, 0.2212, 0.8483], ["O", "8i", 0.2332, 0.3087, 0.4356]], "relaxed_in": "r²SCAN", "starting_structure": "a measured one from the Crystallography Open Database"}, "values": {"mean_charges_e": {"Tm": 2.25, "B": 2.43, "O": -1.58}, "charges_of_unlike_sites_e": {"O1": -1.59, "O2": -1.53, "O3": -1.53, "O4": -1.56, "O5": -1.61, "O6": -1.6, "O7": -1.55, "O8": -1.59}, "mean_basin_volumes_Å3": {"Tm": 11.7, "B": 1.2, "O": 11.7}}, "ground_state": {"method": "r²SCAN", "program": "our DFT code", "energy_above_hull_meV_per_atom": 5, "magnetic_order_without_4f_moments": "none"}, "run_times": {"this_property": ["Our DFT code, r²SCAN single point with Bader charges (80 atoms, 72 k-points): 80 s on 16 vCPUs (AMD EPYC)."]}}